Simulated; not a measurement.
{"formula": "Cs4ICl3", "space_group": "Cmmm", "property": "effective masses", "method": {"name": "r²SCAN+rVV10 without spin–orbit coupling or phonons, as the bare bands' conductivity masses, averaged over each edge's carriers at 300 K", "program": "The DFT code and BoltzTraP2 26.3.1", "known_error": "We have no test on bands as narrow as its holes', whose masses depend strongly on the functional, and whose real carriers often hop as small polarons, while in our tests the electrons' masses of 12 semiconductors were 8% off HSE06's."}, "notes": ["A carrier's mass is the harmonic mean over directions.", "The distance to the next band is the least at one k-point, among the states within 0.1 eV of the edge.", "Spin–orbit coupling on its heavy atoms can change the masses markedly.", "Values are capped at 50 mₑ. A heavier mass is only rough, and the interpolation's noise can make it far too light.", "The remaining notes are on the crystal's structure and ground state.", "The gap of a halide in r²SCAN+rVV10 is typically 25 to 35% too narrow, by our tests.", "With spin–orbit coupling a gap in r²SCAN+rVV10 is usually too narrow, so it needn't be nearer the real one than the gap without."], "structure": {"cell": {"a": 10.066, "b": 14.25, "c": 5.037}, "sites": [["Cs", "4g", 0.2292, 0, 0], ["Cs", "4j", 0, 0.2402, 0.5], ["I", "2c", 0.5, 0, 0.5], ["Cl", "2d", 0, 0, 0.5], ["Cl", "4e", 0.25, 0.25, 0]], "relaxed_in": "r²SCAN+rVV10", "starting_structure": "a calculated one from the Alexandria database"}, "values": {"electron_mass_mₑ": 0.41, "electron_masses_by_direction_mₑ": {"along a": 0.4, "along b": 0.4, "along c": 0.41}, "electron_density_of_states_mass_mₑ": 0.4, "effective_density_of_conduction_states_at_300_K_per_cm3": 6.3e+18, "conduction_bottom_at": "Γ", "distance_to_the_next_conduction_band_eV": 0.24, "hole_mass_mₑ": 3.6, "hole_masses_by_direction_mₑ": {"along c": 1.3, "along a": 14, "along b": "over 50"}, "hole_density_of_states_mass_mₑ": 5.6, "effective_density_of_valence_states_at_300_K_per_cm3": 3.3e+20, "valence_top_at": "Γ", "distance_to_the_next_valence_band_eV": 0.09}, "ground_state": {"method": "r²SCAN+rVV10", "program": "dft", "energy_above_hull_meV_per_atom": 58, "magnetic_order": "none"}, "notes_on_the_results": {"notes": ["Holes, whose edge lies at Γ: 1.33 mₑ along c, 14.0 along a and 310 along b, with a harmonic mean of 3.63. Their density-of-states mass, with all bands and valleys, is 5.60 mₑ. At the edge's own wavevector, the next band lies 0.19 eV lower. Among the states within 0.1 eV of the edge, that vertical distance falls to about 0.09 eV."]}, "run_times": {"this_property": ["r²SCAN+rVV10 single point with band energies (8 atoms, 32 k-points, bands at 33 k-points): 9 s on 4 vCPUs (Intel Xeon).", "r²SCAN+rVV10 single point with band energies, 5 runs (8 atoms, 32 k-points): from 7 s (bands at 49 k-points) to 13 s (bands at 320 k-points) on 16 vCPUs (AMD EPYC), summing to 49 s.", "BoltzTraP2, band interpolation and Boltzmann transport (8 atoms, 5 bands, 377 irreducible k-points): 7 s on 4 vCPUs (AMD EPYC).", "Together these used 14 vCPU-minutes."]}}